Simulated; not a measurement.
{"formula": "NaHf2(AsO4)3", "space_group": "R-3c", "property": "point defect", "of": {"defect": "As on Hf's site"}, "method": {"name": "HSE06 supercell at one k-point, with the atoms held where r²SCAN left them after a search in PBEsol, and corrected for its size", "program": "VASP 6.6.1, with our DFT code for the band gap and the permittivities, and pydefect 0.10.1 for the correction"}, "notes": ["Charges from +1 to −1 were calculated, in a supercell of 108 atoms whose images lie 9.3 Å apart. There, at one mean-value k-point, away from Γ, VASP relaxed eleven defect structures with PBEsol, and then, with r²SCAN, the best at each charge that the defect held. A relaxation stops, often at its first step in the second functional, once it is predicted to gain under 4 meV more in the first or 8 meV in the second, and that gain is counted. One that runs out of steps may have up to 50 meV left. The size correction (after Kumagai and Oba) uses a static permittivity of 8.4 to 9.5 by axis.", "VASP then ran HSE06 on four of the defect's structures and on the perfect cell, with the atoms held. Those are the states that were stable in r²SCAN or might become so, and the hybrid hasn't tested any other charge. The valence-band top is the perfect cell's highest level, moved by r²SCAN's step from its k-point to the true top, and the gap of 6.2 eV is HSE06's by our DFT code. These values leave out spin–orbit coupling, which hardly changes the ground state's gap.", "Only the nearest neighbours are listed, so longer bonds may be left out.", "The remaining notes are on the crystal's structure and ground state.", "The gap in r²SCAN is typically 20 to 30% too narrow, by our tests."], "caution": "Some of these results are doubtful; see the notes after them.", "structure": {"cell": {"a": 9.168, "c": 22.932}, "sites": [["Na", "6b", 0, 0, 0], ["Hf", "12c", 0, 0, 0.1426], ["As", "18e", 0.2909, 0, 0.25], ["O", "36f", 0.0111, 0.1923, 0.1902], ["O", "36f", 0.0227, 0.1838, 0.9166]], "relaxed_in": "r²SCAN", "starting_structure": "a calculated one from the Materials Cloud three-dimensional crystals database, as copied in the data set Massive Atomic Diversity"}, "values": {"host_band_gap_eV": 6.2, "stable_charges": [1, -1], "transition_levels": [{"charges": "+1/-1", "above_valence_band_eV": 2.86, "below_conduction_band_eV": 3.33}]}, "ground_state": {"method": "r²SCAN", "program": "our DFT code", "energy_above_hull_meV_per_atom": 0, "magnetic_order": "none"}, "notes_on_the_results": {"notes": ["As the Fermi level rises through the gap, the defect's charge goes from +1 to −1. (+1/−1) lies 2.86 eV above the valence-band top and 3.33 eV below the conduction-band bottom. It takes more than one electron at once (negative U), and there the charge 0 lies 0.15 eV higher.", "Counting from the valence-band top, the study from r²SCAN's energies, in the same gap, has (+1/−1) at 2.83 eV.", "At a charge of +1, it has 6 O at 1.85 to 1.89 Å, where Hf had 6 O at 2.03 to 2.09 Å. At a charge of −1, it has 6 O at 2.04 to 2.16 Å, where Hf had 6 O at 2.03 to 2.09 Å.", "HSE06 often makes so wide a gap too narrow, by a few tenths of an eV or, in the widest, by over 2 eV, so levels may lie further from one edge or both than is given, and one just inside the true gap may be missed."], "on_the_method": {"known_error": "This sort of defect wasn't checked systematically, but donors' levels deeper than 0.1 eV were 0.3 eV from measured ones on average, and anion vacancies' 0.5 eV."}}, "run_times": {"this_property": ["Our DFT code, HSE06 single point (36 atoms, 2×2×2 k-mesh): 71 s on 16 vCPUs (AMD EPYC).", "Our DFT code, r²SCAN single point with band energies (36 atoms, 50 k-points, bands at 4 k-points): 10 s on 16 vCPUs (AMD EPYC).", "Our DFT code, r²SCAN DFPT Γ-point phonons, permittivity and Born charges with their ground state (36 atoms, 16 k-points, further k-points of its own for the field's response): 96 s on 16 vCPUs (AMD EPYC).", "pydefect, finite-size charge corrections, 19 runs: 2 to 5 s each on 4 vCPUs, summing to 57 s.", "Its runs, timed or not, include those on the perfect crystal, and the semilocal search for the defect's structures."]}}